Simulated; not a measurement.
{"material": "amorphous Ge₅₀Te₃₃Se₁₇", "nominal_atomic_percent": {"Ge": 50.0, "Se": 17.0, "Te": 33.0}, "how_its_cells_were_made": "A learned potential (a NEP) cooled 6 melts of about 100 atoms (starting temperature 1200 K) at 0.7 K/ps, under 0.3 GPa, and another, PET-MAD, annealed them. VASP, in r²SCAN+rVV10 without spin, then relaxed each glass's atoms and volume at 0 K. The melts were cooled under a load, which was chosen to bring six trial glasses near their measured densities. So fast a quench leaves more disorder than a real glass has, and the composition may really crystallise or unmix.", "cell": "Number 2 of 6. One cell's values scatter about the glass's.", "atoms_in_the_cell": {"Ge": 50, "Se": 17, "Te": 33}, "structure": {"method": "A learned potential's quench, last relaxed in r²SCAN+rVV10 by our DFT code.", "cubic_cell_side_angstrom": 14.243, "positions_angstrom": {"Ge": [[7.67, 12.68, 13.37], [0.25, 10.98, 7.82], [4.78, 3.46, 12.82], [4.23, 13.88, 4.32], [2.96, 11.79, 3.64], [12.05, 7.0, 9.57], [3.45, 7.99, 2.29], [4.49, 11.88, 0.3], [11.71, 12.88, 10.21], [2.77, 0.79, 7.54], [10.23, 11.2, 14.03], [7.53, 4.1, 3.48], [7.21, 2.75, 12.28], [3.31, 10.21, 10.5], [7.56, 7.22, 5.69], [11.55, 6.97, 4.27], [12.88, 7.03, 7.15], [0.37, 11.24, 12.05], [13.5, 1.68, 5.37], [5.26, 8.39, 5.73], [8.32, 2.16, 1.55], [3.76, 10.33, 6.95], [13.71, 4.17, 10.41], [10.48, 8.01, 0.84], [4.41, 10.3, 2.25], [11.63, 13.61, 3.36], [5.44, 3.11, 6.2], [5.99, 2.16, 8.58], [6.88, 6.2, 9.85], [7.9, 12.83, 2.6], [4.95, 7.58, 12.89], [0.47, 0.8, 12.01], [10.18, 8.35, 10.8], [10.02, 1.07, 4.52], [9.04, 10.22, 3.18], [11.08, 1.51, 13.14], [0.14, 7.32, 13.78], [13.74, 6.56, 3.02], [7.5, 10.66, 8.24], [3.96, 6.34, 0.52], [10.84, 9.96, 7.53], [1.22, 0.61, 2.32], [6.88, 9.17, 12.16], [2.28, 4.32, 9.39], [1.98, 12.6, 14.2], [1.62, 4.95, 6.06], [9.13, 7.67, 3.8], [1.24, 13.26, 8.52], [11.12, 13.36, 7.53], [7.89, 0.42, 11.71]], "Se": [[12.26, 8.91, 5.68], [5.57, 11.6, 12.41], [6.11, 13.64, 0.95], [1.97, 10.4, 5.3], [2.34, 0.83, 0.22], [4.92, 5.62, 11.39], [0.88, 7.19, 6.32], [4.16, 6.85, 4.21], [10.15, 0.95, 10.95], [13.22, 10.73, 9.97], [11.39, 4.72, 9.68], [7.98, 6.24, 2.3], [0.61, 3.53, 7.65], [2.04, 9.36, 8.62], [0.94, 12.41, 2.32], [8.48, 6.88, 11.73], [9.99, 3.18, 3.22]], "Te": [[12.35, 5.82, 0.88], [1.22, 4.58, 3.47], [11.69, 9.08, 12.87], [13.04, 13.22, 13.08], [8.76, 8.17, 7.86], [9.78, 14.09, 1.03], [10.39, 1.62, 7.06], [5.52, 9.04, 9.69], [2.44, 12.74, 10.89], [13.57, 0.61, 9.44], [6.16, 10.45, 4.21], [13.37, 3.01, 12.87], [7.45, 0.47, 4.46], [7.78, 4.62, 6.25], [13.02, 1.61, 2.54], [11.65, 10.24, 2.03], [1.79, 5.17, 13.97], [13.17, 13.22, 5.75], [0.07, 6.8, 10.85], [9.22, 10.83, 10.42], [7.84, 3.62, 9.85], [9.43, 11.74, 6.12], [2.68, 8.99, 12.74], [0.89, 8.66, 2.16], [4.63, 13.23, 6.86], [5.26, 4.18, 1.15], [6.9, 14.01, 9.36], [9.34, 3.63, 13.67], [11.59, 5.07, 6.06], [2.15, 1.36, 4.76], [3.67, 1.97, 9.91], [8.01, 9.82, 0.68], [4.01, 5.18, 7.29]]}}, "density": {"method": "The volume that VASP's r²SCAN+rVV10 gave after the learned potential's quench.", "known_error": "It was about 4% under the measured density in 32 chalcogenide glasses and films.", "g_per_cm3": 5.28}, "thermal_conductivity": {"method": "Calculated by the harmonic theory of Allen and Feldman, in r²SCAN+rVV10 without spin, by our plane-wave PAW DFT code. That relaxed the cell's atoms again at its volume, to 0.003 eV/Å, and found its force constants by perturbation theory, at 300 eV and Γ. They were interpolated to 4×4×4 wavevectors. The long-ranged forces of the Born charges are left out in this cell, where the filled and empty levels at that k-point, which may be a defect's, lie within 0.5 eV, and the levels there are smeared by 0.05 eV. A mode's diffusivity sums its couplings to the others by the heat flux, and we gave that sum's delta function a Gaussian's standard deviation of 0.36 meV, which is four spacings of the lower half of the modes. The modes have Bose–Einstein statistics, and the structure is frozen at every temperature. Anharmonicity, the long free paths of sound waves, any electrons' heat and a film's interfaces are left out.", "known_error": "It usually reads low, and it failed its check on changes. For about 35 chalcogenide glasses and films at room temperature, it gave a median of about 0.75 of the measured value, and 0.6 to 1.15 for eight in ten. Most bulk selenides read about 0.7, as did Ge₂Sb₂Te₅, the best-measured film, while one laboratory's films and two Te-rich glasses mostly read high. It followed the changes among bulk Ge–Ga–Se glasses, but among like tellurides it did worse than assuming none. Other temperatures are unchecked, and many such glasses soften or crystallise below 600 K.", "at_300_k_w_per_m_k": 0.175, "along_x_y_and_z_at_300_k_w_per_m_k": [0.181, 0.154, 0.189], "by_temperature_w_per_m_k": {"100 K": 0.16, "150 K": 0.168, "200 K": 0.172, "250 K": 0.174, "300 K": 0.175, "400 K": 0.176, "500 K": 0.176, "600 K": 0.176}}, "run_times": ["r²SCAN+rVV10 relaxation, perturbation theory and Allen–Feldman sums in our DFT code (100 atoms): 880 s on 16 vCPUs (AMD EPYC)."]}